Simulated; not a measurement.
{"title": "Further dissociation, on bare Cu(111): first MoO₂Cl₂ dissociates at its bond to Cl; and in this step the fragment gives Cl to the face", "sort": "further dissociation", "process": "Steps of this sort occur in chemical vapour and atomic layer deposition. These molecules and this surface are one of many combinations that were calculated for comparison, and need not be a working process.", "equation": "MoO₂Cl* → MoO₂* + Cl*", "notation": "A star marks what is bound to the surface.", "surface": "bare Cu(111), carrying the product of MoO₂Cl₂ → MoO₂Cl* + Cl*. Its Mo atom is bonded to three Cu of the face's own", "molecules": ["MoO₂Cl₂, dichlorodioxomolybdenum"], "series": [{"series": "on several surfaces: first MoO₂Cl₂ dissociates at its bond to Cl; and in this step the fragment gives Cl to the face", "what_changes": "the surface", "here": "bare Cu(111)"}, {"series": "on bare Cu(111): first a precursor of Mo dissociates at its bond to Cl; and in this step the fragment gives Cl to the face", "what_changes": "the rest of the precursor", "here": "MoO₂Cl₂"}, {"series": "on bare Cu(111): MoO₂Cl₂ loses one Cl after another, the first as it arrives from the gas", "what_changes": "the number of ligands already lost", "here": 1}], "method": {"slab": "The slab was cut from the bulk crystal, with 4 atomic layers. The lowest 2 are held at the bulk's places. The cell has r²SCAN+rVV10's own lattice constants. For this record DFT relaxed all but the 32 held atoms of the slab's 69 (Cu₆₄MoO₂Cl₂), in a periodic cell of 10.07 by 10.07 Å at 120° (0.88 nm²) that is 22.5 Å high.", "dft": "Plane-wave PAW DFT in our DFT code, with a cutoff of 540 eV (around which the plane waves fade out), a 4×4 mesh of k-points shifted from Γ by 0.5 and 0.5 of a step, Gaussian smearing of 0.2 eV and a dipole correction. Structures were converged on r²SCAN+rVV10's own forces, to 0.03 eV/Å unless a doubt says otherwise, by our optimiser, in which a learned potential only chooses the next point. Each energy is then a single point with a search for lower electronic states, magnetic ones included. The values in rev-vdW-DF2 and RPBE are such single points on r²SCAN+rVV10's structures, and not those methods' own minima or saddles. RPBE has no dispersion term, so can put a state that dispersion binds, as it does a large adsorbed molecule, far too high.", "search": "Paths were searched with the potential PET-MAD (PET-MAD-S 1.6, learned from r²SCAN without spin), with D3(BJ) added. From 3 choices of reacting atoms it relaxed 197 poses with the bonds half made, tried to climb from 9 of them to saddles, and drove the bonds from 20 other starts, and found 22 paths, repeats included. The choices were of these sorts: towards a Cu atom bonded to nine Cu and one Mo; towards a Cu atom bonded to nine Cu. A second learned potential made 129 further searches for saddles. The path that is given began as the second potential's proposal. 6 of the lowest paths were then tried in DFT. The record gives one that runs downhill from the gas if there is one, and otherwise the lowest, preferring those without side reactions. Each saddle has a negative curvature in DFT, and was followed down on both sides. A lower path, or another reaction altogether, may exist.", "zero_point_terms": "They are harmonic, from the vibrations of 5 atoms at and around the reacting bonds, with all the others held. Each is for r²SCAN+rVV10's own states, and needn't suit a method whose value is between others.", "warnings": "The optimiser's points go through the program's interface for dynamics, which can warn of a trajectory's energy whenever the search jumps to an unrelated structure. A real change of electronic state at a given structure shows against its single point, and is then listed as a doubt."}, "known_errors": ["This sort of step hasn't been checked against measurements. Where 17 of our saddles' energies from the gas were set against experiments, mostly for small molecules on silicon and metals, r²SCAN+rVV10 was off by 0.38 eV on average (70% of their mean size), and too low in 16. On the same structures the error was 0.30 eV (55%) in rev-vdW-DF2, 0.28 eV (51%) in RPBE.", "In 97 random steps of this kind, searched with one potential, a second search with twice the tries found a path more than 0.1 eV lower, or one with no barrier, in 16, where barriers averaged 0.9 eV. Three slower ones hadn't ended, and neither search can find a mechanism that wasn't among its routes.", "On our structures, mostly of non-metals, VASP's single points repeated 133 of r²SCAN+rVV10's barriers to 0.008 eV on average (1% of their mean size), and 159 reaction energies to 0.012 eV (1%). A finer k-mesh moved such values by under 0.01 eV on average (under 1%), and by 0.17 eV at most.", "Energies are electronic ones, extrapolated to no smearing, with no zero-point, thermal or entropy terms and no spin–orbit coupling. They hold for this slab and coverage, and the slab's size wasn't varied for this case."], "reacting_bonds": {"site_and_mechanism": "towards a Cu atom bonded to nine Cu and one Mo", "bonds_to_break": ["Mo65–Cl69"], "pairs_that_the_search_drew_together": ["Cl69–Cu57"]}, "outcome": "One saddle was found on the path.", "values": [{"quantity": "barrier", "definition": "The energy of the saddle less that of the surface before the step.", "eV": {"r²SCAN+rVV10": 1.03, "rev-vdW-DF2": 1.16, "RPBE": 1.26}, "agreement": "The slab's 2 methods with dispersion span 0.13 eV, or 13% of r²SCAN+rVV10's value.", "zero_point_term_to_add_eV": {"r²SCAN+rVV10": -0.03}}, {"quantity": "reverse barrier", "definition": "The energy of the saddle less that of the path's end.", "eV": {"r²SCAN+rVV10": 0.25, "rev-vdW-DF2": 0.29, "RPBE": 0.24}, "agreement": "The slab's 2 methods with dispersion span 0.04 eV, or 16% of r²SCAN+rVV10's value.", "zero_point_term_to_add_eV": {"r²SCAN+rVV10": -0.01}}, {"quantity": "reaction energy", "definition": "The energy of the path's end less that of the surface before the step. It's negative where the step releases energy. The product is the minimum in which this path ends, and may not be the lowest.", "eV": {"r²SCAN+rVV10": 0.78, "rev-vdW-DF2": 0.87, "RPBE": 1.02}, "agreement": "The slab's 2 methods with dispersion agree on the sign, and span 0.09 eV, or 12% of r²SCAN+rVV10's value. RPBE, without dispersion, has the same sign as r²SCAN+rVV10.", "zero_point_term_to_add_eV": {"r²SCAN+rVV10": -0.02}}], "rate_constants": {"about": "log₁₀ of rates in s⁻¹ over one saddle at one site, by harmonic transition-state theory. Each takes its method's energies, and r²SCAN+rVV10's quantum vibrations of the atoms that the zero-point terms cover, with those under 50 cm⁻¹ raised to that. The spread is that of the methods with dispersion. It isn't the whole error, since tunnelling, other paths, anharmonic motion and the other atoms' entropy are left out. None is given where a barrier is too low for the theory, or from a molecule that the method binds by under 3kT. They haven't been checked against measurements, and aren't rates of growth or etching.", "tables": [{"of": "From the surface before the step over the saddle.", "rates": [{"celsius": 100, "log10_per_second": {"r²SCAN+rVV10": -0.8, "rev-vdW-DF2": -2.6, "RPBE": -3.9}, "spread_in_decades": 1.8}, {"celsius": 200, "log10_per_second": {"r²SCAN+rVV10": 2.1, "rev-vdW-DF2": 0.7, "RPBE": -0.3}, "spread_in_decades": 1.4}, {"celsius": 300, "log10_per_second": {"r²SCAN+rVV10": 4.0, "rev-vdW-DF2": 2.9, "RPBE": 2.0}, "spread_in_decades": 1.1}, {"celsius": 400, "log10_per_second": {"r²SCAN+rVV10": 5.4, "rev-vdW-DF2": 4.4, "RPBE": 3.7}, "spread_in_decades": 1.0}]}, {"of": "Backwards from the path's end over the saddle.", "rates": [{"celsius": 100, "log10_per_second": {"r²SCAN+rVV10": 9.1, "rev-vdW-DF2": 8.6, "RPBE": 9.3}, "spread_in_decades": 0.5}, {"celsius": 200, "log10_per_second": {"r²SCAN+rVV10": 9.8, "rev-vdW-DF2": 9.4, "RPBE": 9.9}, "spread_in_decades": 0.4}, {"celsius": 300, "log10_per_second": {"r²SCAN+rVV10": 10.3, "rev-vdW-DF2": 9.9, "RPBE": 10.4}, "spread_in_decades": 0.4}, {"celsius": 400, "log10_per_second": {"r²SCAN+rVV10": 10.6, "rev-vdW-DF2": 10.3, "RPBE": 10.7}, "spread_in_decades": 0.3}]}]}, "notes": ["A separate search over sites and conformers found no product of this equation alone that lies more than 0.05 eV below this path's."], "states": {"about": "All of these are r²SCAN+rVV10's, unless a key names another method. An atom's number is its place in the cell, and a bonded neighbour is any atom within about 1.3 times the sum of the covalent radii, which at a saddle can be a mere contact. Energies count from the surface before the step, with any arriving gas far away. An imaginary wavenumber is from DFT's curvature along a direction that the optimiser's model gave, so its size is a lower limit. Atoms' moments are Hirshfeld's. A d band's centre is taken from 10 eV below the Fermi level to 5 eV above. The dipole is the whole cell's, and is positive where its positive end is on top.", "in_order": [{"state": "the surface before the step", "is": "a minimum", "energy_eV": 0.0, "lengths_Å": {"Mo65–Cl69": 2.26, "Cl69–Cu57": 3.76}, "bonded_neighbours_Å": {"Cu57": "9 Cu at 2.45 to 2.62, Mo65 2.46", "Mo65": "O67 1.73, O66 1.74, Cl69 2.26, Cu57 2.46, Cu56 2.71, Cu53 2.71", "Cl69": "Mo65 2.26"}, "bader_charges_e": {"Cu57": -0.19, "Mo65": 1.94, "Cl69": -0.53}, "work_function_eV": 5.26, "d_band_centres_from_the_fermi_level_eV": {"Cu57": -3.21, "Mo65": -1.01}, "dipole_e_Å": -0.15}, {"state": "the path's start", "is": "a minimum", "energy_eV": 0.01, "lengths_Å": {"Mo65–Cl69": 2.26, "Cl69–Cu57": 4.53}, "other_bonds_since_the_reactants": "Cu54–Mo65, Cu54–O66, Cu58–Mo65 and Cu58–O67 formed, and Cu53–O67, Cu56–Mo65, Cu56–O66 and Cu57–Mo65 parted"}, {"state": "the saddle", "is": "a saddle", "energy_eV": 1.03, "lengths_Å": {"Mo65–Cl69": 3.31, "Cl69–Cu57": 2.38}, "imaginary_wavenumber_per_cm": 67, "bonded_neighbours_Å": {"Cu57": "Cl69 2.38, 9 Cu at 2.49 to 2.61, Mo65 2.94", "Mo65": "O66 1.69, O67 1.77, Cu53 2.44, Cu58 2.76, Cu57 2.94", "Cl69": "Cu61 2.36, Cu57 2.38, Cu62 2.39"}, "bader_charges_e": {"Cu57": 0.07, "Mo65": 1.74, "Cl69": -0.55}, "moments_muB": {"cell": 1.0, "Cu57": 0.01, "Mo65": 0.85, "Cl69": 0.02}, "work_function_eV": 5.45, "dipole_e_Å": -0.24, "other_bonds_since_the_reactants": "Cu58–Mo65, Cu58–O67, Cu61–Cl69 and Cu62–Cl69 formed, and Cu53–O67, Cu56–Mo65 and Cu56–O66 parted"}, {"state": "the path's end", "is": "a minimum", "energy_eV": 0.78, "lengths_Å": {"Mo65–Cl69": 4.4, "Cl69–Cu57": 2.37}, "bonded_neighbours_Å": {"Cu57": "Cl69 2.37, 9 Cu at 2.49 to 2.62", "Mo65": "O66 1.69, O67 1.77, Cu54 2.49, Cu53 2.49, Cu58 2.78, Cu49 3.02", "Cl69": "Cu61 2.31, Cu62 2.35, Cu57 2.37"}, "bader_charges_e": {"Cu57": 0.17, "Mo65": 1.73, "Cl69": -0.51}, "moments_muB": {"cell": 0.78, "Cu57": 0.0, "Mo65": 0.71, "Cl69": 0.0}, "work_function_eV": 5.8, "dipole_e_Å": -0.41, "other_bonds_since_the_reactants": "Cu49–Mo65, Cu54–Mo65, Cu58–Mo65, Cu58–O67, Cu61–Cl69 and Cu62–Cl69 formed, and Cu53–O67, Cu56–Mo65, Cu56–O66 and Cu57–Mo65 parted"}]}, "structures": {"about": "Positions in Å of the reacting groups and the atoms that hold them, with the vacuum along +z. The slab is periodic in its plane, so two bonded atoms may be printed a cell apart. The minima and saddles are r²SCAN+rVV10's.", "the path's start": "Cu49 -0.01 5.81 12.12; Cu53 2.51 5.78 12.10; Cu54 1.18 8.00 12.22; Cu57 5.03 5.81 12.12; Cu58 3.83 8.00 12.22; Cu61 7.54 5.85 12.11; Cu62 6.32 8.00 12.12; Mo65 2.51 6.90 14.30; O66 1.09 7.90 14.29; O67 3.92 7.91 14.29; Cl69 2.50 5.24 15.83", "the saddle": "Cu49 0.02 5.82 12.15; Cu53 2.48 5.77 12.02; Cu54 1.24 7.96 12.15; Cu57 4.98 5.79 12.20; Cu58 3.77 8.07 12.20; Cu61 7.59 5.84 12.15; Cu62 6.31 8.04 12.18; Mo65 3.02 6.44 14.30; O66 1.78 6.05 15.38; O67 3.52 8.13 14.19; Cl69 6.32 6.51 14.03", "the path's end": "Cu49 0.05 5.84 12.19; Cu53 2.51 5.73 12.07; Cu54 1.15 8.03 12.04; Cu57 4.99 5.80 12.22; Cu58 3.79 8.03 12.24; Cu61 7.61 5.83 12.15; Cu62 6.31 8.04 12.19; Mo65 2.03 7.03 14.14; O66 1.17 6.48 15.50; O67 3.48 8.02 14.24; Cl69 6.39 6.52 13.99"}, "run_times": ["search for the lowest product with the learned potential PET-MAD and D3(BJ), 2 runs (69 atoms): 279 to 447 s each on 16 vCPUs (AMD EPYC).", "first guesses at the step's saddles with the learned potential PET-MAD and D3(BJ), 2 runs (69 atoms): 336 to 349 s each on 16 vCPUs (AMD EPYC).", "relaxations with a learned potential, and not DFT, 2 runs (69 atoms): 21 to 34 s each on one shared H100.", "checks of the proposed structures with the learned potential PET-MAD and D3(BJ), 3 runs (69 atoms): 22 to 58 s each on 8 vCPUs (AMD EPYC, Intel Xeon).", "r²SCAN+rVV10 relaxation in our DFT code, with the learned potential PET-MAD choosing the steps, 10 runs (64 to 69 atoms): 119 to 464 s each on 16 vCPUs (AMD EPYC, Intel Xeon).", "r²SCAN+rVV10 single point in our DFT code, with a search for lower electronic states, 13 runs (64 to 69 atoms): 710 to 2,712 s each on 16 vCPUs (AMD EPYC, Intel Xeon).", "r²SCAN+rVV10 relaxation of a molecule in our DFT code, with the learned potential PET-MAD choosing the steps (5 atoms): 17 s on 8 vCPUs (AMD EPYC).", "r²SCAN+rVV10 single point of a molecule in our DFT code, with a search for lower electronic states (5 atoms): 25 s on 8 vCPUs (AMD EPYC).", "search for the step's paths with the learned potential PET-MAD and D3(BJ) (69 atoms): 1,240 s on 16 vCPUs (AMD EPYC).", "searches for saddles and their ends with a learned potential, and not DFT, 3 runs (69 atoms): 10 to 123 s each on one shared H100.", "turning groups about their bonds, with no energies: 2 s on 4 vCPUs (Intel Xeon).", "r²SCAN+rVV10 search for saddles and their ends in our DFT code, with the learned potential PET-MAD choosing the steps (69 atoms): 5,665 s on 16 vCPUs (AMD EPYC).", "r²SCAN+rVV10 search for saddles and their ends in our DFT code, with the learned potential PET-MAD choosing the steps (69 atoms): 5,432 s on 32 vCPUs (AMD EPYC).", "r²SCAN+rVV10 single point in our DFT code, with a search for lower electronic states, 4 runs (69 atoms): 210 to 877 s each on 32 vCPUs (AMD EPYC, Intel Xeon).", "r²SCAN+rVV10 relaxation in our DFT code, with the learned potential PET-MAD choosing the steps (69 atoms): 441 s on 32 vCPUs (AMD EPYC).", "rev-vdW-DF2 single point in our DFT code, with a search for lower electronic states (69 atoms): 519 s on 16 vCPUs (AMD EPYC).", "RPBE single point in our DFT code, with a search for lower electronic states (69 atoms): 497 s on 16 vCPUs (AMD EPYC).", "rev-vdW-DF2 single points on 2 structures in our DFT code, with a search for lower electronic states (69 atoms): 657 s on 32 vCPUs (AMD EPYC).", "RPBE single points on 2 structures in our DFT code, with a search for lower electronic states (69 atoms): 540 s on 32 vCPUs (Intel Xeon).", "r²SCAN+rVV10 force constants by finite differences in our DFT code, 2 runs (69 atoms): 1,623 to 3,280 s each on 32 vCPUs (AMD EPYC, AMD EPYC 9755).", "r²SCAN+rVV10 force constants by finite differences in our DFT code (69 atoms): 1,960 s on 16 vCPUs (AMD EPYC)."]}